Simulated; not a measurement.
{"title": "Diffusion of Ru through AuAl₂, by Al vacancies", "series": ["Guests in AuAl₂, on the Al site", "Ru in intermetallic compounds, on a host atom's site"], "method": "Plane-wave PAW DFT in our DFT code, in a neutral periodic cell of the ideal crystal, of fixed size, at 0 K, with no zero-point energy or spin–orbit coupling. The learned potential PET-MAD-S 1.6 proposed starting structures, and gives none of the values. r²SCAN relaxed them with quicker settings: a 2×2×2 k-mesh, a smearing of 0.2 eV, coarser grids, larger cores for a host's late metals, and plane waves that fade out around 390 eV. r²SCAN's energies are single points at those structures, on a 6×6×6 mesh (interpolated from a coarser one) with that cutoff at 450 eV and a search for lower electronic and magnetic states, and are extrapolated from a smearing of 0.1 eV to none. PBEsol, RPBE and optB86b-vdW gave single points on the coarse mesh, with spin only where r²SCAN has moments and with those structures stretched to each one's own lattice, and take r²SCAN's correction for the mesh.", "search": "The potential found 23 forms and tried 113 paths between them. r²SCAN then made 27 relaxations, screened the saddles that could matter by single points, and made 22 climbing-image elastic bands, from bent starts. No saddle's vibrations were calculated. The search allows one vacancy, within 5.5 Å of the guest, and at most one host atom on a wrong site, so it leaves out clusters of vacancies. This is diffusion through the perfect lattice, while in a real film grain boundaries are often much faster.", "definitions": "The migration barrier is the highest saddle of the lowest path found on which the guest can travel without end, over the defect's lowest form. The pair has to travel as a whole, so the vacancy must also get round the guest, or leave it and come back. A binding energy is positive where the two attract. The activation energies are the highest saddle over the lone guest on its site, with and without the cost of making the vacancy, and hold at low temperature while few guests are paired. But where a vacancy costs less than the binding energy, most guests on these sites are paired in equilibrium, so the one with equilibrium vacancies counts from the pair, and equals the migration barrier. Clusters aren't allowed for. A guest that prefers another sort of site has to pay that difference too. A removed host atom goes to a reservoir at either of two limits. Each is where the host meets that pure element (face-centred cubic Au; face-centred cubic Al) or, if that comes first, where the other element's vacancies cost nothing. Each method has its own limits, which are named as in r²SCAN. These are outer bounds, which ignore antisites, the host's other compounds and any that the guest would form. A relaxation volume is by how much the defect would swell a free crystal, and directions are on the conventional cell's three axes.", "known_errors": "Against measurements, the main method's activation energies with equilibrium vacancies, taken at a pure element's chemical potential or midway between the two and not at these records' narrower limits, were 51% off on average (2.25 eV, and at worst 101% too high, for Mo in MoSi₂) for 10 cases in TiC, ZrC, NbC, NiAl, MoSi₂, TiSi₂, CoSi₂ and TiN, and 9 were too high. That misses our mark for the values. The other functionals erred alike. The cell's size and the search's limits explain a part. The rest, which wasn't tested, is probably that real samples are off stoichiometry, and diffuse by clusters of defects or along boundaries. So diffusion in a real film may be many decades faster. The barrier wasn't checked apart from the other terms. In tests, a final mesh 1.6 times as dense moved 9 barriers by 0.01 eV on average (0.4% of their size, and 0.03 eV at most), and 21 vacancies' formation energies by 0.03 eV on average (1.4% of their size, and 0.13 eV at most). Cells of twice the size moved 14 barriers by 0.09 eV on average (3.0% of their size, and 0.39 eV at most), and 12 vacancies' formation energies by 0.07 eV on average (2.3% of their size, and 0.29 eV at most). VASP in our DFT code's place moved 7 barriers by 0.01 eV on average (0.3% of their size, and 0.02 eV at most), and 4 vacancies' formation energies by 0.01 eV on average (0.3% of their size, and 0.02 eV at most). The search can miss a lower path or form. Of 53 routes that a test searched again, twice as hard and with other potentials, 4 ended with a saddle or a resting form over 0.1 eV lower, and 2 with one that much higher, by up to 23% of the barrier. Binding energies are less sure in proportion. The denser mesh moved 7 of them by 0.03 eV on average (9% of their size, and 0.06 eV at most), and the larger cells moved 10 by 0.04 eV (10%, and 0.14 eV at most).", "doubts": ["Some of these results are doubtful; see the notes after them."], "host": {"name": "AuAl₂", "structure": "fluorite", "space_group": "Fm-3m (225)", "r²SCAN lattice constants, Å": [6.012, 6.012, 6.012], "r²SCAN bulk modulus, GPa": 118, "supercell": "96 sites, at least 12.02 Å from their images", "formation energy, eV per atom": {"r²SCAN": -0.48, "PBEsol": -0.45, "RPBE": -0.42, "optB86b-vdW": -0.44}, "r²SCAN mean Bader charges, e": {"Au": -3.81, "Al": 1.9}, "r²SCAN chemical potentials, in eV from the pure elements'": {"Au-rich": {"Au": 0.0, "Al": -0.73}, "Al-rich": {"Au": -1.45, "Al": 0.0}}}, "values": {"migration barrier, eV": {"PBEsol": 2.36, "RPBE": 2.35, "optB86b-vdW": 2.28}, "vacancy's formation energy, eV": {"against pure Al": {"r²SCAN": 1.9, "PBEsol": 1.92, "RPBE": 1.49, "optB86b-vdW": 1.74}, "Au-rich": {"r²SCAN": 1.18, "PBEsol": 1.24, "RPBE": 0.86, "optB86b-vdW": 1.08}, "Al-rich": {"r²SCAN": 1.9, "PBEsol": 1.92, "RPBE": 1.49, "optB86b-vdW": 1.74}}, "activation energy with equilibrium vacancies, eV": {"Au-rich": {"PBEsol": 2.36, "RPBE": 2.35, "optB86b-vdW": 2.28}, "Al-rich": {"PBEsol": 2.63, "RPBE": 2.35, "optB86b-vdW": 2.42}}, "r²SCAN binding energy of a pair 4.25 Å apart, partly with the quicker settings, eV": 0.16, "the path's highest hop that moves the guest": {"in which": "an atom of Au moves 2.0 Å and the guest moves 1.37 Å", "its top over the lowest pair, eV": {"r²SCAN": 2.1, "PBEsol": 1.97, "RPBE": 1.97, "optB86b-vdW": 1.87}}, "directions": "That barrier is for travel in all three dimensions."}, "rates": {"about": "Each is log₁₀ of a rate in s⁻¹, as ν exp(−E/kT) with that functional's energy. ν is 4.6 THz, the frequency in a sine-shaped well of the limiting hop's r²SCAN height, length and mass. That leaves out the entropy and the number of equivalent hops, which can add two or more decades, and an error of 0.1 eV is 0.75 decades at 400 °C.", "one pair's passages over the highest saddle": {"100 °C": {"r²SCAN": -21.8, "PBEsol": -19.2, "RPBE": -19.1, "optB86b-vdW": -18.2}, "400 °C": {"r²SCAN": -6.5, "PBEsol": -5.0, "RPBE": -4.9, "optB86b-vdW": -4.4}, "800 °C": {"r²SCAN": 0.7, "PBEsol": 1.6, "RPBE": 1.6, "optB86b-vdW": 1.9}}}, "the lowest form, in r²SCAN": {"form": "The guest lies off the sites, 2.57 Å from the nearest. Empty sites: Al (2.6 Å from the guest), Al (2.6 Å from the guest).", "guest's nearest atoms' distances, Å": {"Al": [2.57, 2.57, 2.59, 2.59, 2.61, 2.61], "Au": [2.98, 2.99, 3.02, 3.02, 3.02, 3.02]}, "guest's Bader charge, e": -1.46, "guest's Bader volume, Å³": 22.5, "guest's moment, μB": 0.0, "relaxation volume, Å³": -6.1, "atoms around the guest (x y z from it, Å)": "Al -1.52 -1.52 -1.40; Al 1.52 1.52 -1.40; Al -1.50 1.51 -1.48; Al 1.51 -1.51 -1.48; Al -1.48 1.48 1.56; Al 1.48 -1.48 1.56; Au 0.00 0.00 -2.98; Au 0.00 0.00 2.99; Au -3.01 0.00 0.07; Au 3.02 0.00 0.07; Au 0.00 -3.02 0.07; Au 0.00 3.02 0.07"}, "the highest saddle, in r²SCAN": {"on a hop in which": "an atom of Al moves 2.94 Å", "that atom's nearest atoms' distances, Å": {"Au": [2.47, 2.47, 2.76], "Al": [2.74, 2.83], "Ru": [3.03]}, "guest's nearest atoms' distances, Å": {"Au": [2.64, 2.65, 2.68, 2.72], "Al": [2.83, 2.94, 2.97, 3.02, 3.03, 3.03]}, "guest's Bader charge, e": -0.23, "guest's Bader volume, Å³": 20.9, "guest's moment, μB": 0.56, "relaxation volume, Å³": -0.8, "atoms around the guest (x y z from it, Å)": "Au 1.51 -1.48 -1.58; Au -1.73 -1.40 1.43; Au 1.55 1.63 1.45; Au -1.52 1.56 -1.63; Al -0.06 0.15 2.83; Al 2.94 0.05 -0.07; Al 0.00 2.97 -0.10; Al -3.01 0.11 -0.15; Al 0.52 -2.35 1.85; Al -0.01 0.04 -3.03"}, "path": {"about": "Energies here are r²SCAN's with the quicker settings, over form A, which is the lowest with the final ones. These hops can be repeated without end, and each round advances the guest by 4.25 Å along [1 0 1] on average.", "forms": {"A": {"energy, eV": 0.0, "form": "The guest lies off the sites, 2.57 Å from the nearest. Empty sites: Al (2.6 Å from the guest), Al (2.6 Å from the guest)."}, "B": {"energy, eV": 1.26, "form": "The guest lies off the sites, 0.93 Å from the nearest. Empty or shared sites: Au (0.9 Å from the guest), Al (1.7 Å from the guest). An atom of Au (3.0 Å from the guest) stands on a site of Al."}, "C": {"energy, eV": 1.46, "form": "The guest is on a site of Au, 0.47 Å from its centre. Empty or shared site: Al (2.2 Å from the guest). An atom of Au (2.7 Å from the guest) stands on a site of Al."}, "D": {"energy, eV": 1.37, "form": "The guest lies off the sites, 1.19 Å from the nearest. Empty or shared sites: Au (1.2 Å from the guest), Al (1.4 Å from the guest). An atom of Au (2.8 Å from the guest) stands on a site of Al."}, "E": {"energy, eV": 1.55, "form": "The guest is on a site of Al, 0.07 Å from its centre. Empty site: Al (4.2 Å from the guest)."}, "F": {"energy, eV": 1.64, "form": "The guest is on a site of Al, 0.02 Å from its centre. Empty site: Al (3.0 Å from the guest)."}}, "hops": [{"from": "B", "to": "C", "in which": "an atom of Al moves 3.12 Å", "top, eV": 2.22}, {"from": "C", "to": "D", "in which": "the guest moves 0.73 Å", "top, eV": 1.46}, {"from": "D", "to": "E", "in which": "an atom of Au moves 2.0 Å and the guest moves 1.37 Å", "top, eV": 2.06}, {"from": "E", "to": "F", "in which": "an atom of Al moves 2.94 Å"}, {"from": "F", "to": "E", "in which": "an atom of Al moves 2.94 Å"}, {"from": "E", "to": "D", "in which": "an atom of Au moves 2.0 Å and the guest moves 1.37 Å", "top, eV": 2.06}, {"from": "D", "to": "C", "in which": "the guest moves 0.73 Å", "top, eV": 1.46}, {"from": "C", "to": "B", "in which": "an atom of Al moves 3.12 Å", "top, eV": 2.22}]}, "notes_on_the_results": {"doubts": ["A host atom's hop limits the path, and atoms can take wrong sites well under its top. Cycles with two host atoms on wrong sites weren't tried, so the barrier is an upper bound."]}, "run_times": ["r²SCAN relaxation of the perfect supercell, in our DFT code (96 atoms): 43 s on 16 vCPUs (AMD EPYC).", "r²SCAN single points at the full cutoff, on the fine mesh with a search for lower electronic states, and on the coarse mesh, in our DFT code, 8 runs (95 to 96 atoms): 25 to 42 s each on one H100.", "single points in PBEsol, RPBE, optB86b-vdW, in our DFT code, 4 runs (95 to 96 atoms): 11 to 43 s each on one H100.", "relaxations of a reference crystal or molecule in each functional, in our DFT code, 8 runs (1 to 3 atoms): 5 to 14 s each on 8 vCPUs (AMD EPYC, Intel Xeon).", "a search for forms and paths with the learned potential PET-MAD-S 1.6, which only proposes structures (95 atoms): 1,439 s on 8 vCPUs (AMD EPYC).", "a stretch of the search for the lowest path, which is many r²SCAN relaxations and elastic bands, in our DFT code (95 atoms): 442 s on one H100.", "a search for single sites' forms with the learned potential PET-MAD-S 1.6, which only proposes structures, 2 runs (95 to 96 atoms): 60 to 202 s each on 4 vCPUs (Intel Xeon).", "r²SCAN relaxations of one site, in our DFT code, 2 runs (95 to 96 atoms): 123 to 245 s each on 8 vCPUs (AMD EPYC, AMD EPYC 9755)."]}